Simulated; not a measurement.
{"formula": "Ba2Pt4AuSn3", "space_group": "P-4m2", "property": "orbital make-up of the electronic states", "method": {"name": "r²SCAN, with Löwdin's projections of the states", "program": "our DFT code", "known_error": "In our tests on 61 crystals, our DFT code and VASP agreed within 0.05 eV on a centre and 1 point on a share nine times in ten, but another choice of orbitals often changes a share by 10 to 60% of itself, and typically moves a centre by 0.1 eV, or by 0.3 for an early metal's d and 0.7 for a metal's p."}, "notes": ["Our DFT code projects the states on free atoms' orbitals, made orthogonal by Löwdin's method, and our own script averages over energy, so counts and shares are approximate.", "A shell's centre is the mean energy of the middle 80% of its filled states, over all its element's atoms, and its marks are the means around their 10% and 90% points. Its count includes its share of the bonds, so a formally empty shell has one too.", "Energies are from the Fermi level, and states are counted down to −12 eV, or −17 for Ba 5p, Sn 5s and Sn 5p. A shell may have gaps between its marks, so its centre is a mean and needn't be a level. Weight in a distant band can pull a mark far out, and the centre too.", "Densities of states are of both spins, and are converged to about 5%, except beside narrow peaks and in dips. Those at the Fermi level are averaged over about 0.1 eV, so beside a steep edge they take in its tail.", "The rest of the states lies in shells that aren't named, such as most elements' outer s, or in no orbital, as between the atoms. Most metals' empty p shells aren't projected on, so their neighbours' counts and shares take in part of that weight.", "The empty d shell of Ba is projected on for the shares, and not for the counts.", "The d shell of Ba is wide enough to take in part of the neighbours' states, so its weight at the Fermi level can be too high."], "structure": {"cell": {"a": 4.754, "c": 10.607}, "sites": [["Ba", "2g", 0, 0.5, 0.2539], ["Pt", "1a", 0, 0, 0], ["Pt", "1b", 0.5, 0.5, 0], ["Pt", "2g", 0, 0.5, 0.6311], ["Au", "1c", 0.5, 0.5, 0.5], ["Sn", "1d", 0, 0, 0.5], ["Sn", "2g", 0, 0.5, 0.8815]], "relaxed_in": "r²SCAN", "starting_structure": "a calculated one from the Alexandria database"}, "values": {"filled_shells": {"Ba 5p": {"electrons_per_atom": 6.0, "centre_eV": -13.38, "lower_mark_eV": -13.5, "upper_mark_eV": -12.6}, "Pt 5d": {"electrons_per_atom": 9.2, "centre_eV": -3.06, "lower_mark_eV": -4.7, "upper_mark_eV": -1.5}, "Au 5d": {"electrons_per_atom": 9.7, "centre_eV": -4.11, "lower_mark_eV": -5.1, "upper_mark_eV": -1.8}, "Sn 5s": {"electrons_per_atom": 1.6, "centre_eV": -7.61, "lower_mark_eV": -9.1, "upper_mark_eV": -1.9}, "Sn 5p": {"electrons_per_atom": 2.9, "centre_eV": -3.23, "lower_mark_eV": -5.9, "upper_mark_eV": -0.4}}, "states_at_the_fermi_level_per_eV_per_atom": 0.49, "mean_states_per_eV_per_atom_in_ranges_from_the_fermi_level": {"−1.5 to 0 eV": 0.53, "−0.3 to 0 eV": 0.49, "0 to 0.3 eV": 0.5, "0 to 1.5 eV": 0.43}, "shares_at_the_fermi_level_percent": {"Sn 5p": 38, "Pt 5d": 25, "Ba 5d": 19, "Sn 5s": 3, "Au 5d": 2, "the rest": 12}, "states_at_the_fermi_level_per_eV_per_atom_of_its_element": {"Ba 5d": 0.47, "Pt 5d": 0.3, "Au 5d": 0.12, "Sn 5s": 0.053, "Sn 5p": 0.61}}, "ground_state": {"method": "r²SCAN", "program": "our DFT code", "energy_above_hull_meV_per_atom": 41, "magnetic_order": "none"}, "notes_on_the_results": {"notes": ["Within 1.5 eV of the Fermi level the density of states, per eV and atom and averaged over about 0.1 eV, is highest (0.83) at −1.25 eV. Within 1.5 eV of the Fermi level it is lowest (0.35) at +1.25 eV.", "These states are calculated without spin–orbit coupling, which would split Au 5d, Ba 5p, Pt 5d and Sn 5p."]}, "run_times": {"this_property": ["Our DFT code, r²SCAN single point with density of states, 2 runs (10 atoms, 256 k-points, 1,372-point k-mesh for the density of states): 36 to 42 s each on 16 vCPUs (AMD EPYC).", "Of these, the runs added for the analysis of the shells (methods run: r²SCAN) used 9.6 vCPU-minutes.", "Of these, the runs added for the analysis of the Fermi level (methods run: r²SCAN) used 11 vCPU-minutes.", "A calculation may also rest on runs that weren't added for it."]}}